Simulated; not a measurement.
{"formula": "BaCaLaSbO6", "space_group": "P-1", "property": "orbital make-up of the electronic states", "method": {"name": "r²SCAN, with Löwdin's projections of the states", "program": "our DFT code", "known_error": "In our tests on 61 crystals, our DFT code and VASP agreed within 0.05 eV on a centre and 1 point on a share nine times in ten, but another choice of orbitals often changes a share by 10 to 60% of itself, and typically moves a centre by 0.1 eV, or by 0.3 for an early metal's d and 0.7 for a metal's p."}, "notes": ["Our DFT code projects the states on free atoms' orbitals, made orthogonal by Löwdin's method, and our own script averages over energy, so counts and shares are approximate.", "A shell's centre is the mean energy of the middle 80% of its filled states, over all its element's atoms, and its marks are the means around their 10% and 90% points. Its count includes its share of the bonds, so a formally empty shell has one too.", "What a shell has below the lowest energy that is counted, as in the 2s bands of N, O and F, is left out, so its count can be short.", "Energies are from the valence-band top, and states are counted down to −12 eV, or −17 for Ba 5p and Sb 5s. A shell may have gaps between its marks, so its centre is a mean and needn't be a level. Weight in a distant band can pull a mark far out, and the centre too.", "The shares of the highest filled and the lowest empty state are means over any states that are degenerate with them. Those within 0.3 eV can differ, since a flatter band nearby can outweigh that state.", "The rest of the states lies in shells that aren't named, such as most elements' outer s, or in no orbital, as between the atoms. Most metals' empty p shells aren't projected on, so their neighbours' counts and shares take in part of that weight.", "The empty d shells of Ba and Ca are projected on for the shares, and not for the counts.", "The d shells of Ba, Ca and La are wide enough to take in part of the neighbours' states, so their weight in the filled states can be too high.", "The f shell of La is empty in the free atom, so its count is mixed in from other states, and its weight in the filled states depends much on the projection.", "These states are calculated without spin–orbit coupling, which would split Ba 5p and Sb 5p.", "The remaining notes are on the crystal's structure and ground state.", "The gap in r²SCAN is typically 20 to 30% too narrow, by our tests."], "structure": {"cell": {"a": 5.957, "b": 5.987, "c": 8.541, "alpha": 90.33, "beta": 90.42, "gamma": 90.24}, "sites": [["Ba", "2i", 0.0082, 0.5271, 0.75], ["Ca", "2i", 0.4984, 0.9698, 0.2452], ["La", "1a", 0, 0, 0], ["La", "1h", 0.5, 0.5, 0.5], ["Sb", "1b", 0, 0, 0.5], ["Sb", "1e", 0.5, 0.5, 0], ["O", "2i", 0.1009, 0.9871, 0.2741], ["O", "2i", 0.1787, 0.2767, 0.5256], ["O", "2i", 0.2218, 0.3202, 0.9846], ["O", "2i", 0.2752, 0.8256, 0.5644], ["O", "2i", 0.3323, 0.7823, 0.9431], ["O", "2i", 0.4473, 0.5695, 0.2269]], "relaxed_in": "r²SCAN", "starting_structure": "a calculated one from the Alexandria database"}, "values": {"filled_shells": {"Ba 5p": {"electrons_per_atom": 5.9, "centre_eV": -10.28, "lower_mark_eV": -10.4, "upper_mark_eV": -9.2}, "La 5d": {"electrons_per_atom": 1.3, "centre_eV": -2.19, "lower_mark_eV": -5.5, "upper_mark_eV": -0.8}, "La 4f": {"electrons_per_atom": 0.3, "centre_eV": -1.17, "lower_mark_eV": -3.6, "upper_mark_eV": -0.3}, "Sb 5s": {"electrons_per_atom": 0.7, "centre_eV": -6.85, "lower_mark_eV": -9.3, "upper_mark_eV": -6.6}, "Sb 5p": {"electrons_per_atom": 1.1, "centre_eV": -3.68, "lower_mark_eV": -4.1, "upper_mark_eV": -3.1}, "O 2p": {"electrons_per_atom": 5.1, "centre_eV": -1.45, "lower_mark_eV": -3.9, "upper_mark_eV": -0.3}}, "shares_within_0.3_eV_of_the_valence_band_top_percent": {"O 2p": 93, "Ba 5d": 1, "Ca 3d": 1, "La 4f": 1, "La 5d": 1, "the rest": 3}, "shares_within_0.3_eV_of_the_conduction_band_bottom_percent": {"La 5d": 32, "Sb 5s": 30, "O 2p": 17, "Ba 5d": 6, "Ca 3d": 5, "La 4f": 2, "the rest": 8}, "shares_of_the_highest_filled_state_percent": {"O 2p": 93, "Ca 3d": 1, "Ba 5d": 1, "La 4f": 1, "the rest": 3}, "shares_of_the_lowest_empty_state_percent": {"La 5d": 37, "Sb 5s": 31, "O 2p": 15, "Ba 5d": 7, "Ca 3d": 4, "the rest": 7}}, "ground_state": {"method": "r²SCAN", "program": "our DFT code", "energy_above_hull_meV_per_atom": 75, "magnetic_order": "none"}, "notes_on_the_results": {"notes": ["The highest energy at which Ba 5p holds most of the states is −10.14 eV, and the next band begins 2.85 eV above that."]}, "run_times": {"this_property": ["Our DFT code, r²SCAN single point with density of states, 2 runs (20 atoms, 75 k-points, 700-point k-mesh for the density of states): 67 to 81 s each on 16 vCPUs (AMD EPYC).", "Of these, the runs added for the analysis of the shells (methods run: r²SCAN) used 18 vCPU-minutes.", "Of these, the runs added for the analysis of the band edges (methods run: r²SCAN) used 22 vCPU-minutes.", "A calculation may also rest on runs that weren't added for it."]}}